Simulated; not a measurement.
{"formula": "Ca2SeF2", "space_group": "I4/mmm", "property": "electric field gradients and quadrupole couplings", "method": {"name": "r²SCAN", "program": "dft", "known_error": "In our tests on 74 crystals, 83 quadrupole couplings of various elements lay typically 10% from the measured ones, and within 25% four times in five, though small ones can be far off."}, "notes": ["The gradients are for atoms at rest. Vzz is the tensor's principal value of largest size. A coupling is the size of eQVzz/h, for the isotope's tabulated quadrupole moment Q (Stone, IAEA, INDC(NDS)-0833, 2021).", "The remaining notes are on the crystal's structure and ground state.", "The gap in r²SCAN is typically 20 to 30% too narrow, by our tests."], "values": {"sites": {"Ca": {"Vzz_1e21_V_per_m2": 0.8, "asymmetry": 0.0, "Vzz_axis": "along c", "isotope": "43Ca", "quadrupole_coupling_size_MHz": 0.791, "highest_NQR_line_MHz": 0.169}, "Se": {"Vzz_1e21_V_per_m2": -0.74, "asymmetry": 0.0}, "F": {"Vzz_1e21_V_per_m2": 1.36, "asymmetry": 0.0}}}, "structure": {"cell": {"a": 3.787, "c": 12.185}, "sites": [["Ca", "4e", 0, 0, 0.3587], ["Se", "2a", 0, 0, 0], ["F", "4d", 0, 0.5, 0.25]], "relaxed_in": "r²SCAN", "starting_structure": "a calculated one from the Alexandria database"}, "ground_state": {"method": "r²SCAN", "program": "dft", "energy_above_hull_meV_per_atom": 66, "magnetic_order": "none"}, "run_times": {"this_property": ["r²SCAN single point with electric field gradients (5 atoms, 400 k-points): 5 s on 4 vCPUs (AMD EPYC)."]}}